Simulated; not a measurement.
{"formula": "BaIrAl2", "space_group": "Cmcm", "property": "electron–phonon coupling and superconductivity", "method": {"name": "Harmonic phonons and their coupling to the electrons by linear response in r²SCAN, without spin–orbit coupling, and then the isotropic Eliashberg equations, with an assumed μ* of 0.13, the conventional value (arXiv:cond-mat/9604124), which we take at the phonons' root mean square energy", "program": "dft", "known_error": "In our tests on 39 superconductors it gave 0.3 to 5.5 times the measured transition temperature, and typically 1.3 times, on 20 its λ was typically 1.5 times the value inferred from experiment, and a few metals that hardly superconduct, or don't, got transitions of up to 12 K."}, "notes": ["The mesh of phonons stands for a supercell 12 Å wide. The electrons' smearing of 0.4 eV, with which the phonons were calculated, can hide a weak charge-density wave. For the sums over the Fermi surface, the phonons and their coupling were interpolated onto a much denser mesh.", "Spin–orbit coupling is left out, which may matter with Ir.", "A transition temperature of zero means that none was found down to 0.1 K."], "caution": "Some of these results are doubtful; see the notes after them.", "structure": {"cell": {"a": 4.276, "b": 12.299, "c": 7.306}, "sites": [["Ba", "4c", 0, 0.043, 0.25], ["Ir", "4c", 0, 0.7827, 0.25], ["Al", "8f", 0, 0.3054, 0.0642]], "relaxed_in": "r²SCAN", "starting_structure": "a calculated one from the Alexandria database"}, "values": {"electron_phonon_coupling_lambda": 0.35, "lambda_by_the_element_that_moves": {"Ba": 0.11, "Ir": 0.11, "Al": 0.14}, "three_lowest_branches_share_of_lambda_percent": 22, "most_strongly_coupled_share_of_the_zone_that_gives_half_of_lambda_percent": 44, "superconducting_temperature_K": 0.0, "superconducting_temperature_at_other_mu_star_K": {"0.10": 0.25, "0.16": 0}, "superconducting_temperature_anisotropic_K": 0.0, "sommerfeld_coefficient_with_phonon_enhancement_mJ_per_K2_per_mol_of_formula_units": 4.9, "states_of_both_spins_at_fermi_level_per_eV_per_atom": 0.38, "plasma_energy_eV": 3.6, "root_mean_square_fermi_speed_1e6_m_per_s": 0.56, "coupling_weighted_logarithmic_mean_phonon_energy_meV": 14, "coupling_weighted_root_mean_square_phonon_energy_meV": 20, "lambda_times_mean_square_phonon_energy_meV2": 150, "phonon_energy_below_which_half_of_lambda_lies_meV": 12, "highest_phonon_energy_meV": 47}, "ground_state": {"method": "r²SCAN", "program": "dft", "energy_above_hull_meV_per_atom": 0, "magnetic_order": "none"}, "notes_on_the_results": {"notes": ["With an eighth of the points on the mesh for the Fermi surface, λ comes out within 1%. The full mesh's density of states is within 3% of the converged one. The phonons' own mesh wasn't refined. At q = (0, 0, 0.5), q = (0, 1, 0), q = (0.5, 0.5, 0) and q = (0.5, 0.5, 0.5) in the reciprocal axes of the cell that is given, where a distortion would double the primitive cell, the phonons are merely interpolated, so an instability there could be missed."]}, "run_times": {"this_property": ["r²SCAN single point, 2 runs (8 atoms): 10 s (48 k-points) and 26 s (480 k-points) on 4 vCPUs (Intel Xeon).", "r²SCAN relaxation, 2 runs (8 atoms): 12 s (480 k-points, 5 steps) and 14 s (225 k-points, 4 steps) on 16 vCPUs (Intel Xeon).", "r²SCAN DFPT electron–phonon coupling with its ground state, Boltzmann resistivity and Eliashberg equations (8 atoms, 162 k-points, 6-point q-mesh, 3,072-point fine k- and q-mesh): 28 min on 60 vCPUs (Intel Xeon).", "Together these used 28 vCPU-hours."]}}